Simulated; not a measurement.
{"material": "amorphous Al₀.₇Mg₀.₃O₁.₃₅ on GaSb", "family": "amorphous insulators on silicon, germanium and other cubic channels", "design": {"channel": "GaSb", "host": "Al", "guest": "Mg", "share": 0.3, "nitrogen": 0}, "what": "one periodic stack of amorphous Al₀.₇Mg₀.₃O₁.₃₅ and GaSb(001), with two interfaces", "formula": "Al56Ga48Mg24O120Sb40", "method": "A stack is periodic, with two abrupt interfaces on GaSb(001), and has no native oxide, interlayer, hydrogen or fixed charge. Both of the channel's faces end in Ga. The insulator has just enough extra anions to take the electrons of the faces' cut bonds. The insulator was melted and quenched between the faces by the learned potential PET-MAD, with every mass set to 25 u, under restraints that keep the channel whole, its back bonds free of anions, the anions apart and the film unpolarised. Then r²SCAN relaxed it for up to about eight steps at one k-point, with the channel's inner planes held, and lined up the two sides by the potentials at their atoms. The insulator's edges are medians over 6 cells of the glass alone, which PET-MAD quenched and r²SCAN relaxed. They are from PBE0 with 1/ε∞ of exact exchange, in one snapshot of PET-MAD's zero-point and 300 K vibrations. The channel's edges are HSE06's at r²SCAN's lattice, with the valence edge raised as spin–orbit coupling raises r²SCAN's. The code is our DFT code, but for the channel's lattice and spin–orbit shift and the glass's ε∞, which are VASP's.", "check_against_measurements": {"summary": "This method failed its check, against internal photoemission from one group on 12 channels and photoemission from seven groups on silicon. Between channels, a change in the insulator's conduction edge over the channel's valence edge was 0.68 eV off (root mean square), where 0.5 was allowed and predicting no change gives 0.70. A change of insulator was 0.69 eV off for electrons, against 0.64, and 0.87 for holes, against 0.92. Without silica, both were about twice as far off as predicting no change. Against internal photoemission, the conduction edges of insulators other than silica lay 0.5 eV too low on silicon, on average, and 0.5 eV too high on germanium. Barriers for holes were 0.7 eV too high on average, and Al₂O₃'s and HfO₂'s on silicon 0.9 to 2.3 eV too high. Nine of the alloy channels weren't compared, SiGe among them. The channel's gap, which the barrier for electrons subtracts, is unchecked, as are the density, the permittivity and the bonds.", "properties": {}}, "caveats": ["The potential feels no long-range field, and it sets where the ions near the interface end up, and so the interface's dipole. Melting eight pairs again in r²SCAN moved their mean barriers by up to 0.7 eV, and the standard errors leave that out.", "A stack has a gap if r²SCAN gives it over 0.3 eV at its one k-point. The others are averaged in, and the mean is unsound if they are the majority.", "By our own rule, a cell is partly crystallised if its cations' strongest Bragg peak is over half a perfect crystal's. Glassy ones have 0.15 to 0.4 of it, and some lie between.", "The hybrid's gaps of these glasses can miss those of real films by about 2 eV either way. Silica's is 9.9 eV against a measured 8.9 (Afanas'ev and Stesmans, 2000)."], "against_photoemission": "This very pair wasn't compared. In the check's Al₂O₃ on GaSb, the insulator's conduction edge over the channel's valence edge is within 0.1 eV of one group's measured value, and the barrier for holes is 1.14 eV above what follows from that group's gap of the insulator. This design may miss by another amount.", "this_stack": {"electron_barrier_ev": 1.643, "hole_barrier_ev": 4.796, "r2scan_gap_at_one_k_point_ev": 0.803}, "mean_of_all_stacks": {"electron_barrier_ev": 2.167, "hole_barrier_ev": 4.273, "percent_with_a_gap": 100.0}, "partly_crystallised": false, "strongest_bragg_peak_of_the_cations": 0.108, "mean_atom_of_the_channel_faces": {"bonds_to_insulator_anions": 2.125, "bonds_to_insulator_cations": 0.312, "bonds_along_the_face": 0.0, "share_with_under_four_bonds": 0.0}, "largest_force_left_ev_angstrom": 0.061, "quench_ps": 14.4, "structure_from_learned_potential": {"lattice_angstrom": [[12.272, 0.0, 0.0], [0.0, 12.272, 0.0], [0.0, 0.0, 33.652]], "sites_fractional": [["Ga", 0.0248, 0.0254, 0.4525], ["Ga", 0.2396, 0.2261, 0.4541], ["Ga", 0.9586, 0.4471, 0.4586], ["Ga", 0.2621, 0.7743, 0.4565], ["Ga", 0.5365, 0.0649, 0.461], ["Ga", 0.7559, 0.2372, 0.4674], ["Ga", 0.5472, 0.49, 0.4642], ["Ga", 0.7301, 0.7046, 0.4624], ["Sb", 0.1243, 0.3737, 0.4145], ["Sb", 0.3828, 0.1273, 0.4078], ["Sb", 0.1305, 0.8812, 0.4087], ["Sb", 0.3904, 0.6256, 0.4192], ["Sb", 0.6369, 0.3665, 0.4088], ["Sb", 0.8722, 0.1281, 0.4122], ["Sb", 0.6314, 0.8822, 0.4195], ["Sb", 0.8787, 0.617, 0.4126], ["Ga", 0.9993, 0.2519, 0.366], ["Ga", 0.2537, 0.0031, 0.3633], ["Ga", 0.9996, 0.7494, 0.3663], ["Ga", 0.2569, 0.5079, 0.3691], ["Ga", 0.5034, 0.2585, 0.364], ["Ga", 0.7485, 0.997, 0.367], ["Ga", 0.5025, 0.7556, 0.3693], ["Ga", 0.7489, 0.5009, 0.3652], ["Sb", 0.125, 0.125, 0.3191], ["Sb", 0.375, 0.375, 0.3191], ["Sb", 0.125, 0.625, 0.3191], ["Sb", 0.375, 0.875, 0.3191], ["Sb", 0.625, 0.125, 0.3191], ["Sb", 0.875, 0.375, 0.3191], ["Sb", 0.625, 0.625, 0.3191], ["Sb", 0.875, 0.875, 0.3191], ["Ga", 0.0, 0.0, 0.2735], ["Ga", 0.25, 0.25, 0.2735], ["Ga", 0.0, 0.5, 0.2735], ["Ga", 0.25, 0.75, 0.2735], ["Ga", 0.5, 0.0, 0.2735], ["Ga", 0.75, 0.25, 0.2735], ["Ga", 0.5, 0.5, 0.2735], ["Ga", 0.75, 0.75, 0.2735], ["Sb", 0.125, 0.375, 0.2279], ["Sb", 0.375, 0.125, 0.2279], ["Sb", 0.125, 0.875, 0.2279], ["Sb", 0.375, 0.625, 0.2279], ["Sb", 0.625, 0.375, 0.2279], ["Sb", 0.875, 0.125, 0.2279], ["Sb", 0.625, 0.875, 0.2279], ["Sb", 0.875, 0.625, 0.2279], ["Ga", 0.0, 0.25, 0.1823], ["Ga", 0.25, 0.0, 0.1823], ["Ga", 0.0, 0.75, 0.1823], ["Ga", 0.25, 0.5, 0.1823], ["Ga", 0.5, 0.25, 0.1823], ["Ga", 0.75, 0.0, 0.1823], ["Ga", 0.5, 0.75, 0.1823], ["Ga", 0.75, 0.5, 0.1823], ["Sb", 0.125, 0.125, 0.1368], ["Sb", 0.375, 0.375, 0.1368], ["Sb", 0.125, 0.625, 0.1368], ["Sb", 0.375, 0.875, 0.1368], ["Sb", 0.625, 0.125, 0.1368], ["Sb", 0.875, 0.375, 0.1368], ["Sb", 0.625, 0.625, 0.1368], ["Sb", 0.875, 0.875, 0.1368], ["Ga", 0.9999, 0.9924, 0.0876], ["Ga", 0.2576, 0.2446, 0.091], ["Ga", 0.0037, 0.4972, 0.09], ["Ga", 0.2447, 0.7494, 0.0884], ["Ga", 0.491, 0.0072, 0.0917], ["Ga", 0.7531, 0.2494, 0.0904], ["Ga", 0.4973, 0.5001, 0.0911], ["Ga", 0.7536, 0.7508, 0.0934], ["Sb", 0.1473, 0.3802, 0.0449], ["Sb", 0.3797, 0.1307, 0.0408], ["Sb", 0.1059, 0.8525, 0.0393], ["Sb", 0.3758, 0.6213, 0.0439], ["Sb", 0.6276, 0.3763, 0.046], ["Sb", 0.8752, 0.1297, 0.0413], ["Sb", 0.6349, 0.8904, 0.0534], ["Sb", 0.8641, 0.6173, 0.0468], ["Ga", 0.0395, 0.2332, 0.005], ["Ga", 0.2223, 0.0077, 0.0071], ["Ga", 0.9731, 0.7016, 0.9886], ["Ga", 0.3069, 0.4624, 0.9928], ["Ga", 0.5305, 0.2585, 0.9916], ["Ga", 0.7135, 0.036, 0.9997], ["Ga", 0.5354, 0.742, 0.013], ["Ga", 0.7108, 0.5323, 0.9997], ["Mg", 0.3843, 0.5045, 0.7191], ["Mg", 0.473, 0.2538, 0.511], ["O", 0.3918, 0.7405, 0.9105], ["Al", 0.0638, 0.3292, 0.8372], ["Al", 0.4587, 0.7807, 0.5153], ["Al", 0.6932, 0.1307, 0.7202], ["Al", 0.4988, 0.099, 0.8695], ["O", 0.7622, 0.4166, 0.5619], ["O", 0.062, 0.6805, 0.8017], ["Al", 0.3575, 0.7637, 0.5852], ["Mg", 0.8119, 0.6256, 0.9167], ["O", 0.8216, 0.6167, 0.6029], ["O", 0.6699, 0.5755, 0.4853], ["O", 0.649, 0.7935, 0.5841], ["Al", 0.961, 0.9357, 0.6216], ["Al", 0.4534, 0.2913, 0.8397], ["O", 0.3868, 0.1516, 0.8422], ["O", 0.8662, 0.5204, 0.7937], ["O", 0.419, 0.3771, 0.9721], ["Mg", 0.9587, 0.7116, 0.5998], ["Mg", 0.5496, 0.6793, 0.9286], ["O", 0.9074, 0.9331, 0.7703], ["Al", 0.1527, 0.4789, 0.7006], ["O", 0.0625, 0.7282, 0.6469], ["Al", 0.9019, 0.8761, 0.5266], ["Mg", 0.968, 0.9701, 0.8733], ["O", 0.4399, 0.6119, 0.6779], ["O", 0.6041, 0.6311, 0.9851], ["Al", 0.7328, 0.3789, 0.9237], ["Mg", 0.5288, 0.381, 0.6061], ["O", 0.6077, 0.1941, 0.4764], ["O", 0.5831, 0.0277, 0.5915], ["O", 0.8252, 0.3754, 0.4699], ["O", 0.4385, 0.8784, 0.5589], ["O", 0.4409, 0.0322, 0.911], ["Al", 0.4805, 0.4047, 0.9242], ["O", 0.1601, 0.037, 0.7342], ["Al", 0.1936, 0.8944, 0.8387], ["Al", 0.5081, 0.3238, 0.6849], ["Al", 0.3015, 0.0242, 0.9191], ["O", 0.7191, 0.4312, 0.8756], ["O", 0.4888, 0.8413, 0.7066], ["Al", 0.8162, 0.6325, 0.8252], ["O", 0.2678, 0.8209, 0.7595], ["O", 0.3054, 0.6596, 0.6163], ["Al", 0.1792, 0.1404, 0.5229], ["Al", 0.221, 0.3586, 0.7765], ["Al", 0.7774, 0.4686, 0.7559], ["O", 0.8599, 0.0736, 0.8414], ["Al", 0.6998, 0.8205, 0.5351], ["Al", 0.1931, 0.6726, 0.6481], ["O", 0.451, 0.0751, 0.5082], ["O", 0.8874, 0.7545, 0.9488], ["O", 0.5185, 0.4305, 0.7289], ["O", 0.3886, 0.0352, 0.7517], ["O", 0.1178, 0.5994, 0.7282], ["Mg", 0.8995, 0.1936, 0.8839], ["O", 0.8281, 0.9056, 0.8866], ["Al", 0.758, 0.6863, 0.7087], ["Mg", 0.9159, 0.1057, 0.5376], ["Al", 0.8478, 0.1702, 0.6334], ["O", 0.1202, 0.1078, 0.9854], ["O", 0.0105, 0.094, 0.9043], ["O", 0.2205, 0.8037, 0.5723], ["O", 0.1665, 0.7402, 0.4947], ["Mg", 0.0257, 0.5449, 0.7757], ["O", 0.7286, 0.2069, 0.6056], ["O", 0.2472, 0.2192, 0.766], ["Al", 0.7808, 0.8376, 0.9296], ["O", 0.0492, 0.59, 0.9613], ["O", 0.5757, 0.2665, 0.5615], ["Mg", 0.5614, 0.963, 0.9409], ["O", 0.8744, 0.0466, 0.6089], ["O", 0.388, 0.3557, 0.8873], ["O", 0.7988, 0.2051, 0.5235], ["O", 0.6121, 0.0066, 0.7236], ["Al", 0.059, 0.5124, 0.55], ["O", 0.2899, 0.9415, 0.9611], ["Al", 0.8459, 0.4757, 0.5987], ["O", 0.1216, 0.1999, 0.8266], ["Al", 0.1792, 0.6819, 0.5403], ["Al", 0.6103, 0.5118, 0.8584], ["O", 0.781, 0.1396, 0.7604], ["O", 0.7166, 0.8155, 0.73], ["O", 0.2832, 0.2326, 0.5083], ["O", 0.1355, 0.3978, 0.8773], ["O", 0.7913, 0.2498, 0.9194], ["O", 0.8169, 0.7617, 0.5108], ["O", 0.0578, 0.3883, 0.6837], ["O", 0.4202, 0.4833, 0.5922], ["Mg", 0.8045, 0.3891, 0.8303], ["Al", 0.9939, 0.3655, 0.6392], ["O", 0.0909, 0.4018, 0.7923], ["O", 0.407, 0.2275, 0.7049], ["O", 0.2883, 0.7823, 0.8345], ["O", 0.7091, 0.9416, 0.8076], ["O", 0.4764, 0.8539, 0.7884], ["O", 0.2527, 0.7217, 0.9753], ["O", 0.166, 0.6845, 0.8965], ["O", 0.6756, 0.6899, 0.6652], ["Al", 0.3847, 0.1849, 0.7524], ["Al", 0.3496, 0.8075, 0.9551], ["O", 0.8515, 0.8258, 0.6197], ["O", 0.8496, 0.3873, 0.6398], ["O", 0.129, 0.1231, 0.4737], ["Al", 0.2981, 0.6951, 0.8762], ["O", 0.6782, 0.6139, 0.8331], ["O", 0.9689, 0.9219, 0.675], ["O", 0.9626, 0.4917, 0.512], ["Mg", 0.0411, 0.6922, 0.8599], ["O", 0.2522, 0.4321, 0.7346], ["O", 0.5003, 0.2339, 0.6355], ["O", 0.4786, 0.2578, 0.7848], ["O", 0.9913, 0.1321, 0.7637], ["O", 0.8983, 0.6311, 0.868], ["O", 0.6971, 0.3817, 0.7864], ["O", 0.2323, 0.0091, 0.5404], ["Mg", 0.8966, 0.2354, 0.7322], ["O", 0.2155, 0.2108, 0.6214], ["O", 0.9289, 0.3136, 0.8486], ["Mg", 0.3338, 0.249, 0.6525], ["Al", 0.8742, 0.0696, 0.7892], ["Al", 0.1768, 0.7303, 0.7333], ["O", 0.5986, 0.3303, 0.9409], ["O", 0.6117, 0.4107, 0.6571], ["O", 0.6217, 0.2553, 0.7174], ["O", 0.7771, 0.4931, 0.9516], ["O", 0.3902, 0.4046, 0.6648], ["O", 0.466, 0.4234, 0.5035], ["Al", 0.3666, 0.9711, 0.5234], ["Al", 0.7407, 0.7297, 0.6206], ["Al", 0.5809, 0.3379, 0.7617], ["O", 0.2389, 0.4991, 0.943], ["O", 0.9991, 0.8711, 0.5677], ["Al", 0.262, 0.9664, 0.7578], ["Mg", 0.0878, 0.4302, 0.9343], ["Mg", 0.7441, 0.3449, 0.6794], ["O", 0.6032, 0.1214, 0.972], ["O", 0.2026, 0.5335, 0.5403], ["Mg", 0.5919, 0.5483, 0.6867], ["O", 0.5103, 0.443, 0.8277], ["O", 0.7062, 0.5685, 0.7296], ["Al", 0.3928, 0.5168, 0.8146], ["O", 0.5344, 0.5289, 0.9045], ["O", 0.8935, 0.6903, 0.7025], ["O", 0.2354, 0.1506, 0.915], ["O", 0.9609, 0.984, 0.5008], ["Mg", 0.0161, 0.9824, 0.7254], ["Al", 0.743, 0.9831, 0.8551], ["O", 0.716, 0.9381, 0.9582], ["O", 0.3883, 0.6795, 0.5414], ["Al", 0.1402, 0.9228, 0.5695], ["O", 0.9961, 0.449, 0.5936], ["Mg", 0.7412, 0.963, 0.601], ["O", 0.3834, 0.6198, 0.779], ["O", 0.0498, 0.2842, 0.9516], ["O", 0.6914, 0.7348, 0.9152], ["O", 0.308, 0.3944, 0.8172], ["O", 0.208, 0.007, 0.8051], ["O", 0.2283, 0.9635, 0.8807], ["Al", 0.1788, 0.6342, 0.946], ["Al", 0.7231, 0.2784, 0.558], ["Al", 0.4061, 0.7534, 0.6752], ["O", 0.5939, 0.7892, 0.504], ["Al", 0.1045, 0.1561, 0.9349], ["O", 0.6455, 0.9079, 0.6457], ["Mg", 0.6507, 0.1817, 0.9162], ["O", 0.4353, 0.817, 0.6285], ["Al", 0.1344, 0.1288, 0.7788], ["Al", 0.9868, 0.7827, 0.6875], ["O", 0.3675, 0.8627, 0.4874], ["Al", 0.7763, 0.8587, 0.7756], ["O", 0.4888, 0.8265, 0.9688], ["Al", 0.5419, 0.8927, 0.6045], ["O", 0.6313, 0.0348, 0.8824], ["O", 0.0522, 0.6515, 0.5626], ["Al", 0.3581, 0.5256, 0.6364], ["O", 0.0665, 0.1555, 0.555], ["Mg", 0.7912, 0.4869, 0.5095], ["Al", 0.6274, 0.879, 0.6943], ["O", 0.0565, 0.8141, 0.736], ["Mg", 0.2356, 0.122, 0.8548], ["O", 0.9846, 0.2209, 0.63], ["O", 0.5609, 0.2296, 0.8689], ["Al", 0.4957, 0.9388, 0.7486], ["O", 0.7789, 0.9388, 0.5448], ["O", 0.3239, 0.5632, 0.8583], ["O", 0.8514, 0.7498, 0.7958], ["O", 0.8399, 0.3769, 0.7247], ["Al", 0.5825, 0.1657, 0.6012], ["Al", 0.2734, 0.4304, 0.8719], ["O", 0.7999, 0.1705, 0.6834], ["O", 0.0965, 0.0003, 0.6122], ["Al", 0.9909, 0.8013, 0.7884], ["Mg", 0.3669, 0.5117, 0.5391], ["Al", 0.3724, 0.761, 0.7908], ["Al", 0.0999, 0.1491, 0.6071], ["O", 0.2179, 0.5337, 0.659], ["O", 0.0497, 0.8639, 0.8367], ["O", 0.2597, 0.746, 0.6883]]}, "structure_after_r2scan": {"lattice_angstrom": [[12.272, 0.0, 0.0], [0.0, 12.272, 0.0], [0.0, 0.0, 33.652]], "sites_fractional": [["Ga", 0.0283, 0.0174, 0.4506], ["Ga", 0.2413, 0.2198, 0.4524], ["Ga", 0.9612, 0.4436, 0.4564], ["Ga", 0.2639, 0.7664, 0.4551], ["Ga", 0.5387, 0.055, 0.4594], ["Ga", 0.756, 0.2332, 0.4637], ["Ga", 0.5448, 0.4866, 0.4622], ["Ga", 0.7302, 0.6993, 0.4606], ["Sb", 0.1269, 0.3695, 0.4141], ["Sb", 0.3851, 0.1219, 0.4069], ["Sb", 0.1337, 0.8746, 0.4076], ["Sb", 0.393, 0.6218, 0.4182], ["Sb", 0.6369, 0.3638, 0.4077], ["Sb", 0.8767, 0.1231, 0.4113], ["Sb", 0.6349, 0.8779, 0.4189], ["Sb", 0.8802, 0.6132, 0.4117], ["Ga", 1.0, 0.2509, 0.3655], ["Ga", 0.253, 0.0017, 0.3628], ["Ga", 0.9984, 0.7475, 0.3657], ["Ga", 0.2565, 0.5057, 0.3689], ["Ga", 0.5017, 0.2562, 0.3633], ["Ga", 0.7497, 0.9961, 0.3665], ["Ga", 0.5033, 0.7552, 0.3689], ["Ga", 0.7492, 0.5003, 0.3644], ["Sb", 0.125, 0.125, 0.3191], ["Sb", 0.375, 0.375, 0.3191], ["Sb", 0.125, 0.625, 0.3191], ["Sb", 0.375, 0.875, 0.3191], ["Sb", 0.625, 0.125, 0.3191], ["Sb", 0.875, 0.375, 0.3191], ["Sb", 0.625, 0.625, 0.3191], ["Sb", 0.875, 0.875, 0.3191], ["Ga", 0.0, 0.0, 0.2735], ["Ga", 0.25, 0.25, 0.2735], ["Ga", 0.0, 0.5, 0.2735], ["Ga", 0.25, 0.75, 0.2735], ["Ga", 0.5, 0.0, 0.2735], ["Ga", 0.75, 0.25, 0.2735], ["Ga", 0.5, 0.5, 0.2735], ["Ga", 0.75, 0.75, 0.2735], ["Sb", 0.125, 0.375, 0.2279], ["Sb", 0.375, 0.125, 0.2279], ["Sb", 0.125, 0.875, 0.2279], ["Sb", 0.375, 0.625, 0.2279], ["Sb", 0.625, 0.375, 0.2279], ["Sb", 0.875, 0.125, 0.2279], ["Sb", 0.625, 0.875, 0.2279], ["Sb", 0.875, 0.625, 0.2279], ["Ga", 0.0, 0.25, 0.1823], ["Ga", 0.25, 0.0, 0.1823], ["Ga", 0.0, 0.75, 0.1823], ["Ga", 0.25, 0.5, 0.1823], ["Ga", 0.5, 0.25, 0.1823], ["Ga", 0.75, 0.0, 0.1823], ["Ga", 0.5, 0.75, 0.1823], ["Ga", 0.75, 0.5, 0.1823], ["Sb", 0.125, 0.125, 0.1368], ["Sb", 0.375, 0.375, 0.1368], ["Sb", 0.125, 0.625, 0.1368], ["Sb", 0.375, 0.875, 0.1368], ["Sb", 0.625, 0.125, 0.1368], ["Sb", 0.875, 0.375, 0.1368], ["Sb", 0.625, 0.625, 0.1368], ["Sb", 0.875, 0.875, 0.1368], ["Ga", 0.9993, 0.9906, 0.0874], ["Ga", 0.2587, 0.2445, 0.0902], ["Ga", 0.004, 0.4971, 0.0898], ["Ga", 0.2442, 0.7476, 0.088], ["Ga", 0.4922, 0.006, 0.0913], ["Ga", 0.7539, 0.2486, 0.0901], ["Ga", 0.4987, 0.4976, 0.0908], ["Ga", 0.7549, 0.7503, 0.093], ["Sb", 0.1447, 0.3772, 0.0429], ["Sb", 0.3771, 0.1257, 0.0391], ["Sb", 0.1025, 0.8477, 0.0387], ["Sb", 0.3758, 0.618, 0.0431], ["Sb", 0.6265, 0.3725, 0.0448], ["Sb", 0.8719, 0.1248, 0.0404], ["Sb", 0.6335, 0.8869, 0.0519], ["Sb", 0.8615, 0.6129, 0.0459], ["Ga", 0.0367, 0.2259, 0.0046], ["Ga", 0.2196, 0.001, 0.006], ["Ga", 0.9683, 0.6962, 0.9869], ["Ga", 0.3067, 0.4566, 0.9926], ["Ga", 0.5288, 0.2509, 0.9912], ["Ga", 0.7122, 0.0287, 0.9976], ["Ga", 0.5344, 0.7376, 0.0118], ["Ga", 0.709, 0.5268, 0.9983], ["Mg", 0.3833, 0.4904, 0.717], ["Mg", 0.4743, 0.2445, 0.5087], ["O", 0.388, 0.7322, 0.909], ["Al", 0.0667, 0.3242, 0.8365], ["Al", 0.4601, 0.7706, 0.5137], ["Al", 0.6935, 0.1213, 0.718], ["Al", 0.4936, 0.0983, 0.868], ["O", 0.7619, 0.4068, 0.5589], ["O", 0.061, 0.6729, 0.8003], ["Al", 0.3581, 0.7533, 0.5834], ["Mg", 0.8083, 0.6186, 0.9147], ["O", 0.8214, 0.6052, 0.6004], ["O", 0.6715, 0.5677, 0.4817], ["O", 0.6498, 0.7829, 0.5823], ["Al", 0.9619, 0.9252, 0.6194], ["Al", 0.4401, 0.2905, 0.8376], ["O", 0.3808, 0.1472, 0.8406], ["O", 0.8666, 0.5122, 0.792], ["O", 0.4175, 0.3741, 0.9707], ["Mg", 0.9598, 0.6998, 0.5984], ["Mg", 0.5475, 0.6726, 0.9275], ["O", 0.9077, 0.9238, 0.768], ["Al", 0.1518, 0.4692, 0.6986], ["O", 0.0648, 0.7181, 0.645], ["Al", 0.9026, 0.8679, 0.5244], ["Mg", 0.965, 0.9645, 0.8717], ["O", 0.4401, 0.6017, 0.6761], ["O", 0.6034, 0.6268, 0.9836], ["Al", 0.7317, 0.3724, 0.9228], ["Mg", 0.5289, 0.3704, 0.6047], ["O", 0.6091, 0.1846, 0.4735], ["O", 0.583, 0.0169, 0.5895], ["O", 0.8293, 0.3701, 0.4663], ["O", 0.4398, 0.8683, 0.557], ["O", 0.4385, 0.0264, 0.9091], ["Al", 0.4817, 0.3962, 0.9228], ["O", 0.1599, 0.0274, 0.7321], ["Al", 0.1912, 0.889, 0.8374], ["Al", 0.5095, 0.3132, 0.6831], ["Al", 0.299, 0.0178, 0.9179], ["O", 0.7186, 0.4245, 0.8745], ["O", 0.4895, 0.8327, 0.7047], ["Al", 0.8152, 0.6244, 0.8232], ["O", 0.2677, 0.8121, 0.7577], ["O", 0.3052, 0.6487, 0.6138], ["Al", 0.182, 0.1317, 0.5212], ["Al", 0.2237, 0.3483, 0.7747], ["Al", 0.7782, 0.4595, 0.7543], ["O", 0.859, 0.0674, 0.839], ["Al", 0.7005, 0.8108, 0.5334], ["Al", 0.1951, 0.6622, 0.6466], ["O", 0.4523, 0.065, 0.506], ["O", 0.885, 0.7488, 0.9463], ["O", 0.5194, 0.4197, 0.7267], ["O", 0.3883, 0.0256, 0.7498], ["O", 0.1191, 0.5902, 0.7264], ["Mg", 0.899, 0.1883, 0.8818], ["O", 0.8237, 0.9007, 0.8844], ["Al", 0.7587, 0.6764, 0.7062], ["Mg", 0.9183, 0.1006, 0.5337], ["Al", 0.8489, 0.1607, 0.6311], ["O", 0.1168, 0.101, 0.9844], ["O", 0.0094, 0.0884, 0.9024], ["O", 0.2218, 0.7942, 0.5697], ["O", 0.1671, 0.7286, 0.4923], ["Mg", 0.0282, 0.5365, 0.7748], ["O", 0.7305, 0.195, 0.6023], ["O", 0.2466, 0.2088, 0.7629], ["Al", 0.7769, 0.8312, 0.9271], ["O", 0.0447, 0.5826, 0.9591], ["O", 0.5764, 0.2563, 0.559], ["Mg", 0.5554, 0.9586, 0.9411], ["O", 0.8754, 0.036, 0.6075], ["O", 0.3797, 0.3548, 0.8881], ["O", 0.8001, 0.1989, 0.5199], ["O", 0.6123, 0.9975, 0.7217], ["Al", 0.06, 0.503, 0.5482], ["O", 0.287, 0.9341, 0.9597], ["Al", 0.8452, 0.4643, 0.5963], ["O", 0.1209, 0.1938, 0.8243], ["Al", 0.1797, 0.6717, 0.5383], ["Al", 0.6089, 0.5044, 0.8571], ["O", 0.7819, 0.1299, 0.7578], ["O", 0.7181, 0.8061, 0.7275], ["O", 0.2856, 0.2246, 0.5065], ["O", 0.1313, 0.3923, 0.8781], ["O", 0.7891, 0.2433, 0.9169], ["O", 0.8174, 0.7533, 0.5081], ["O", 0.0565, 0.3802, 0.6809], ["O", 0.421, 0.473, 0.5902], ["Mg", 0.8042, 0.3827, 0.8291], ["Al", 0.9933, 0.3552, 0.6366], ["O", 0.0954, 0.3961, 0.7915], ["O", 0.4091, 0.2171, 0.7029], ["O", 0.2856, 0.777, 0.8331], ["O", 0.7103, 0.9349, 0.8049], ["O", 0.4755, 0.8431, 0.7863], ["O", 0.2502, 0.7124, 0.9734], ["O", 0.1612, 0.6819, 0.895], ["O", 0.6759, 0.6788, 0.6629], ["Al", 0.3854, 0.1754, 0.7507], ["Al", 0.3467, 0.8001, 0.9537], ["O", 0.8527, 0.8146, 0.6172], ["O", 0.8487, 0.3737, 0.6368], ["O", 0.1321, 0.1159, 0.4716], ["Al", 0.2936, 0.6892, 0.8745], ["O", 0.6782, 0.6043, 0.8312], ["O", 0.9713, 0.9112, 0.6726], ["O", 0.9637, 0.4842, 0.5101], ["Mg", 0.0375, 0.6865, 0.8581], ["O", 0.2505, 0.4192, 0.7315], ["O", 0.5025, 0.2236, 0.6332], ["O", 0.4815, 0.2447, 0.7829], ["O", 0.9915, 0.1229, 0.7619], ["O", 0.8961, 0.6231, 0.8662], ["O", 0.6976, 0.3727, 0.7846], ["O", 0.2334, 0.9992, 0.5381], ["Mg", 0.896, 0.2265, 0.7308], ["O", 0.2197, 0.1972, 0.6182], ["O", 0.9304, 0.3084, 0.8466], ["Mg", 0.3346, 0.2386, 0.6511], ["Al", 0.8741, 0.0601, 0.787], ["Al", 0.1783, 0.7208, 0.7316], ["O", 0.5989, 0.3241, 0.941], ["O", 0.6128, 0.4011, 0.655], ["O", 0.6237, 0.2466, 0.7151], ["O", 0.7774, 0.4868, 0.9503], ["O", 0.3917, 0.3937, 0.6623], ["O", 0.4658, 0.4146, 0.5007], ["Al", 0.3683, 0.9612, 0.5217], ["Al", 0.742, 0.7186, 0.6186], ["Al", 0.581, 0.3274, 0.7602], ["O", 0.235, 0.4927, 0.938], ["O", 0.0003, 0.8622, 0.5652], ["Al", 0.2614, 0.9576, 0.756], ["Mg", 0.0715, 0.4255, 0.9347], ["Mg", 0.7447, 0.3357, 0.6778], ["O", 0.6011, 0.1146, 0.9704], ["O", 0.2032, 0.5235, 0.5378], ["Mg", 0.592, 0.5374, 0.6855], ["O", 0.508, 0.4375, 0.8276], ["O", 0.7078, 0.5589, 0.7275], ["Al", 0.385, 0.5047, 0.8157], ["O", 0.5346, 0.5216, 0.9035], ["O", 0.8934, 0.68, 0.6984], ["O", 0.2327, 0.1442, 0.9145], ["O", 0.9608, 0.9757, 0.4981], ["Mg", 0.0172, 0.9725, 0.7231], ["Al", 0.74, 0.9791, 0.8525], ["O", 0.7118, 0.9324, 0.9554], ["O", 0.3895, 0.6694, 0.5395], ["Al", 0.1411, 0.9128, 0.5674], ["O", 0.9956, 0.4387, 0.5912], ["Mg", 0.7422, 0.9527, 0.5993], ["O", 0.3782, 0.6101, 0.7803], ["O", 0.0449, 0.277, 0.9511], ["O", 0.6887, 0.7278, 0.9128], ["O", 0.3195, 0.3762, 0.8118], ["O", 0.2058, 0.9985, 0.803], ["O", 0.2253, 0.9587, 0.8792], ["Al", 0.1732, 0.6293, 0.944], ["Al", 0.7234, 0.2682, 0.5553], ["Al", 0.4076, 0.7437, 0.6739], ["O", 0.5953, 0.7781, 0.502], ["Al", 0.1016, 0.1498, 0.9342], ["O", 0.6465, 0.8978, 0.644], ["Mg", 0.647, 0.177, 0.9143], ["O", 0.4357, 0.806, 0.6266], ["Al", 0.1347, 0.1206, 0.7767], ["Al", 0.9882, 0.7726, 0.6855], ["O", 0.3694, 0.853, 0.4856], ["Al", 0.7761, 0.8496, 0.7734], ["O", 0.4857, 0.8203, 0.9672], ["Al", 0.543, 0.8823, 0.6032], ["O", 0.6283, 0.0359, 0.8781], ["O", 0.0529, 0.6418, 0.5606], ["Al", 0.3592, 0.5155, 0.6345], ["O", 0.0681, 0.1465, 0.5527], ["Mg", 0.7927, 0.4793, 0.5069], ["Al", 0.6277, 0.8705, 0.6927], ["O", 0.0566, 0.8031, 0.734], ["Mg", 0.2313, 0.1179, 0.8544], ["O", 0.9863, 0.2106, 0.6274], ["O", 0.5489, 0.2311, 0.8694], ["Al", 0.4958, 0.9296, 0.7471], ["O", 0.7797, 0.9286, 0.5431], ["O", 0.3132, 0.5538, 0.8585], ["O", 0.851, 0.7406, 0.7933], ["O", 0.8409, 0.3684, 0.7228], ["Al", 0.5837, 0.155, 0.5988], ["Al", 0.2649, 0.4386, 0.8872], ["O", 0.7997, 0.1606, 0.6808], ["O", 0.0975, 0.9902, 0.6097], ["Al", 0.9907, 0.793, 0.7865], ["Mg", 0.3672, 0.5016, 0.5373], ["Al", 0.3705, 0.7519, 0.7899], ["Al", 0.1014, 0.1384, 0.605], ["O", 0.2196, 0.5235, 0.6574], ["O", 0.0471, 0.8583, 0.8347], ["O", 0.2616, 0.7362, 0.6864]]}, "definitions": "The barrier for holes is the channel's valence edge less the insulator's, and that for electrons is the insulator's conduction edge less the channel's. By our own rule, the glass's valence edge passes over one filled level for every 20 anions, which in oxides usually puts it 0.2 to 0.7 eV under the highest, and with nitrogen can put it further. Its conduction edge passes over up to as many empty levels that are spread over fewer than ten atoms.", "run_times": ["r²SCAN and HSE06 on the channel's crystal in our DFT code (8 atoms): 64 s on 16 vCPUs (AMD EPYC).", "melt, quench and vibrations of the glass with PET-MAD, 6 runs (127 atoms): 1,155 to 2,069 s each on 4 vCPUs (AMD EPYC, Intel Xeon).", "r²SCAN relaxation of the glass in our DFT code, 6 runs (127 atoms): 81 to 301 s each on 16 vCPUs (AMD EPYC, Intel Xeon).", "levels of the glass in our DFT code, once with HSE06 and twice with dielectric-dependent PBE0, 6 runs (127 atoms): 262 to 543 s each on 16 vCPUs (Intel Xeon).", "melt and quench of the insulator on the channel with PET-MAD, 10 runs (288 atoms): 866 to 2,105 s each on 16 vCPUs (AMD EPYC, Intel Xeon).", "r²SCAN relaxation of the stack in our DFT code, 10 runs (288 atoms): 220 to 825 s each on 16 vCPUs (AMD EPYC, Intel Xeon)."]}